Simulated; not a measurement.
{"formula": "Cs2SrPbCl6", "space_group": "Fm-3m", "property": "electric field gradients and quadrupole couplings", "method": {"name": "r²SCAN+rVV10", "program": "dft", "known_error": "In our tests on 74 crystals, 83 quadrupole couplings of various elements lay typically 10% from the measured ones, and within 25% four times in five, though small ones can be far off."}, "notes": ["The gradients are for atoms at rest. Vzz is the tensor's principal value of largest size. A coupling is the size of eQVzz/h, for the isotope's tabulated quadrupole moment Q (Stone, IAEA, INDC(NDS)-0833, 2021).", "Spin–orbit coupling is left out, which can move the gradients at and beside Pb. In our tests it moved some heavy elements' by next to nothing, and Bi's in Bi₂Se₃ by over half.", "The remaining notes are on the crystal's structure and ground state.", "Without spin–orbit coupling, the gap in r²SCAN+rVV10 of a halide of Tl or Pb is typically about 10% too narrow.", "With spin–orbit coupling a gap in r²SCAN+rVV10 is usually too narrow, so it needn't be nearer the real one than the gap without."], "values": {"sites": {"Cs": {"Vzz_1e21_V_per_m2": 0.0}, "Sr": {"Vzz_1e21_V_per_m2": 0.0}, "Pb": {"Vzz_1e21_V_per_m2": 0.0}, "Cl": {"Vzz_1e21_V_per_m2": 4.15, "asymmetry": 0.0, "Vzz_axis": "along ⟨100⟩ (along its bonds to Pb and Sr)", "isotope": "35Cl", "quadrupole_coupling_size_MHz": 8.2, "highest_NQR_line_MHz": 4.1}}}, "structure": {"cell": {"a": 11.267}, "sites": [["Cs", "8c", 0.25, 0.25, 0.25], ["Sr", "4a", 0, 0, 0], ["Pb", "4b", 0.5, 0.5, 0.5], ["Cl", "24e", 0.2494, 0, 0]], "relaxed_in": "r²SCAN+rVV10", "starting_structure": "a calculated one from the Alexandria database"}, "ground_state": {"method": "r²SCAN+rVV10", "program": "dft", "energy_above_hull_meV_per_atom": 39, "magnetic_order": "none"}, "notes_on_the_results": {"notes": ["Among the atoms of Cl, Vzz lies along 3 different directions.", "By Löwdin's projections, Cl's p orbital along the axis of Vzz holds 1.76 electrons, and the two across it 1.87 each on average. These counts move charge from anions to cations, so they compare only between sites with like neighbours, and to about 0.03 electron. In our tests an imbalance of under 0.2 electron followed the gradient poorly."]}, "run_times": {"this_property": ["r²SCAN+rVV10 single point with electric field gradients (10 atoms, 5×5×5 k-mesh): 22 s on 4 vCPUs (Intel Xeon).", "r²SCAN+rVV10 single point (10 atoms, 5×5×5 k-mesh): 20 s on 4 vCPUs (Intel Xeon).", "Together these used 2.8 vCPU-minutes."]}}